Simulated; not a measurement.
{"formula": "Rb3Sr2UO6", "space_group": "C2/m", "property": "magnetic ordering temperature, exchange couplings and magnons", "method": {"name": "r²SCAN+U (U = 1 eV on uranium) fit to collinear orders' energies, with a classical Monte Carlo", "program": "The DFT code and UppASD 6.0.2", "known_error": "Our tests had too few crystals with such spins to give its error."}, "notes": ["These values belong to the calculated collinear order, which may well not be the real one, and another order would have others.", "The couplings are from the energies of collinear orders, with the relaxed crystal held. 10 runs were made, in cells of up to 24 atoms. The k-meshes have 24 to 32 points.", "The Curie–Weiss temperature is much rougher than an ordering temperature, and can have the wrong sign where couplings compete.", "With the same couplings, quantum spins S would have mean-field and Curie–Weiss temperatures (S + 1)/S times as large as these classical ones.", "With a U the couplings and magnons may still be too strong. Classical spins order too low, which can hide that in the temperature.", "The remaining notes are on the crystal's structure and ground state.", "The ground state's moments on uranium are the spins alone, without the orbital moments that spin–orbit coupling brings. The real moments on uranium, and their order, may be quite different, or they may vanish.", "In our tests on UO₂, CeO₂ and CeF₃, the gap in r²SCAN+U was about 1 to 3 eV too narrow (against the measured gaps in Chen and Kaltsoyannis, J. Phys. Chem. C 126, 11426, 2022; Lukens et al., Chemical Science, 2023; and Itoh et al., Journal of Luminescence, 2009).", "With spin–orbit coupling a gap in r²SCAN+U is usually too narrow, so it needn't be nearer the real one than the gap without.", "r²SCAN+U can choose the wrong magnetic order, or give one to a crystal that really has none."], "caution": "Some of these results are doubtful; see the notes after them.", "values": {"curie_temperature_K": null}, "structure": {"cell": {"a": 6.329, "b": 10.949, "c": 6.827, "beta": 107.98}, "sites": [["Rb", "2a", 0, 0, 0], ["Rb", "4g", 0, 0.3303, 0], ["Sr", "4h", 0, 0.1665, 0.5], ["U", "2d", 0, 0.5, 0.5], ["O", "4i", 0.2712, 0, 0.6842], ["O", "8j", 0.2065, 0.3546, 0.6827]], "relaxed_in": "r²SCAN+U (U = 1 eV on uranium)", "starting_structure": "a calculated one from the Alexandria database"}, "ground_state": {"method": "r²SCAN+U", "program": "dft", "energy_above_hull_meV_per_atom": 0, "magnetic_order": "ferromagnetic", "kind_of_order_is_decided_in_this_method": false}, "notes_on_the_results": {"notes": ["Because of the f moments of U, none of the figures below is given as a value.", "They are fitted to E = −Σ J e·e over pairs of unit vectors, so a positive J favours parallel spins. There are 5 couplings, out to 8.6 Å, which take in those of longer bonds. They have as many terms as there are energies, so nothing tests the fit. The spins are U 1.0 μB, by the orders' net moments. Spin–orbit coupling is left out, and the functional describes the f moments of U badly, so what follows may be far from the truth.", "The chief couplings in meV, each with the first atom's number of such neighbours: U–U +0.04 (6 at 6.32 Å), 0.00 (2 at 6.83 Å), −0.01 (2 at 7.75 Å), 0.00 (4 at 8.56 Å).", "All of one atom's couplings add up to: U +0.22 meV.", "Cooled in UppASD, the model ends in another collinear order, 0.02 meV per spin below this order. That gain is 12.8% of the cooled state's energy. In that state the U–U pairs at 6.83 Å that are parallel in this order have a mean cosine of −1.00, and the U–U pairs at 7.75 Å that are parallel in this order have a mean cosine of −1.00.", "In a classical Monte Carlo (UppASD) the cooled state orders at 0.65 K, against 0.97 K in mean field. That state isn't the collinear order that was calculated. The Curie–Weiss temperature is +0.85 K for these classical spins.", "The remaining notes are on the crystal's structure and ground state.", "The magnetic order is undecided, since the lowest states are too close to rank with confidence.", "The gap depends on the order: in r²SCAN+U and on the same k-points, another state, with opposed spins and no net moment, has a gap that is 0.07 eV wider."]}, "run_times": {"this_property": ["r²SCAN+U single point, 10 runs (24 atoms, spin-polarised): from 14 s (24 k-points) to 39 s (32 k-points) on 16 vCPUs, summing to 4.3 min.", "UppASD, classical Heisenberg Monte Carlo temperature scan with the model's ground state (1 spin and 7 couplings per cell, supercells of some thousands of spins): 19 s on 16 vCPUs (Intel Xeon).", "Together these used 74 vCPU-minutes."]}}